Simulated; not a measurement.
{"material": "amorphous SiO₂/largely crystalline HfO₂ with an oxide layer of 75% B and 25% La", "family": "dipole layers between amorphous silica and largely crystalline hafnia", "design": {"dopant": "B", "codopant": "La", "share": 25}, "added_cations_1e14_per_cm2": {"B": 5.44, "La": 1.81}, "method": "Learned potentials made this structure. NEP89 quenched the two films, and PET-MAD relaxed them, and then, with every mass set to 25 u, melted the middle of the stack at 5000 K, held it at 3200 K for 4.5 ps, cooled it to 1400 K in 9 ps and then to 100 K, and relaxed it. r²SCAN at 500 eV (PAW, Γ point, dipole correction) then relaxed it for up to 12 steps, towards 0.12 eV/Å. Atoms tagged 0 stayed where the potentials put them, and those tagged 2 moved as one body. The undoped stacks' and crystalline oxides' values were calculated beforehand in the DFT code, with the same PAW files. A threshold shift is the vacuum step of a blank, which is the same stack with a layer of HfO₂, less this stack's.", "check_against_measurements": "This method missed its check: for six elements, differences between mean shifts were 0.32 V off, where 0.25 was allowed and predicting no change gives 0.44. That supports a large change's direction, and not its size. The other quantities are unchecked.", "limits": "There is no silicon channel, gate metal or fixed charge, and the layer was put at the interface by hand. The potentials have no explicit long-range electrostatics. PET-MAD's energies favour large dipoles more than r²SCAN's do, so it probably exaggerates differences between layers. The slab's free faces can set its gap. The melt's height is fixed by an assumed volume for each oxide, which the added thickness mostly repeats.", "note": "This is one small glass. Its step scatters from glass to glass by 0.6 to 1.2 V, depending on the layer, so only the mean of many is a prediction. A state's shares are as the DFT code divides it among the atoms, and another division would give other shares.", "zero_of_the_shifts": "The blank only adds HfO₂ to HfO₂, which should shift nothing, yet its vacuum step lies 0.26 ± 0.05 V from that of the stack with no layer, for an unknown cause. So the zero of these shifts is unsure by about that much, and those from the blank were mostly more negative than the measured ones.", "threshold_shift_of_all_cells_V": {"mean": -0.348, "standard_error": 0.078, "cells": 126, "mean_from_the_stack_with_no_layer": -0.085}, "r2SCAN": {"vacuum_step_hafnia_less_silica_eV": 0.22, "slab_gap_eV": 3.87, "highest_filled_state_shares": {"O": 0.95, "Si": 0.0, "Hf": 0.05, "B": 0.0, "La": 0.0}, "lowest_empty_state_shares": {"O": 0.68, "Si": 0.27, "Hf": 0.01, "B": 0.01, "La": 0.03}, "threshold_shift_V": -2.081, "largest_force_left_eV_per_angstrom": 0.155, "dopants": {"B": {"effective_coordination_number": 3.13, "oxygen_bond_angstrom": 1.388, "share_of_its_oxygens_on_Si": 0.35, "share_of_its_oxygens_on_Hf": 0.59}, "La": {"effective_coordination_number": 5.3, "oxygen_bond_angstrom": 2.444, "share_of_its_oxygens_on_Si": 0.42, "share_of_its_oxygens_on_Hf": 0.67}}, "Si_O_Si_bridges": 41, "oxygens_on_one_Si": 14, "O_O_bonds": 0}, "structure_from_the_learned_potentials": {"cell_angstrom": [10.5, 10.5, 29.0], "elements": "O O O O Si O Si O O O O O Si O O Si Si Si O Si Si O O O Si O Si O O Si O O O Si O O O O O Si Si O O Si O O O O O Si Si O O O O O O Si Si O Si O O O Si Si O O Si O O Si O Hf Hf O O O O O O O O O O O O Hf O O Hf Hf O O O Hf Hf O O Hf O Hf Hf O Hf Hf Hf Hf O O Hf O Hf O O O O O O O O O O Hf O O O O Hf Hf Hf Hf O O O O Hf O Hf O O Hf O O B B O O B O O O O B O O O O O La La B O B", "tags": "01001111001000010100011011110001001000001110110010001011111100011010110121211222221112211222122211121112112111222212111121112122211212222221211111111111111111111111", "positions_angstrom": [[7.958, 3.794, 7.832], [6.142, 8.498, 10.214], [5.118, 6.359, 5.532], [9.864, 5.05, 6.281], [2.93, 9.581, 9.755], [1.097, 3.23, 10.305], [2.903, 3.483, 11.162], [7.613, 9.839, 12.859], [9.252, 0.925, 7.984], [0.346, 1.408, 5.851], [4.406, 3.786, 11.904], [6.62, 9.999, 7.846], [1.799, 3.466, 8.795], [5.679, 4.941, 7.621], [5.818, 0.955, 5.673], [10.495, 7.277, 12.553], [1.825, 1.175, 6.528], [6.651, 7.101, 10.891], [1.164, 7.209, 6.739], [4.845, 2.131, 6.224], [5.746, 4.946, 5.988], [6.279, 3.637, 9.896], [5.967, 1.284, 12.214], [1.703, 10.051, 6.534], [1.729, 0.836, 11.697], [7.16, 7.358, 12.386], [0.391, 4.509, 11.614], [5.502, 5.951, 11.003], [5.318, 7.782, 7.862], [0.31, 5.913, 7.313], [3.46, 8.271, 6.187], [2.683, 2.09, 12.076], [8.858, 8.914, 9.013], [5.643, 9.071, 8.795], [3.008, 8.604, 11.075], [2.117, 8.838, 8.612], [7.311, 4.863, 5.524], [4.976, 3.59, 5.472], [1.847, 2.175, 7.816], [2.095, 8.552, 7.014], [9.434, 6.572, 9.904], [9.432, 8.034, 13.499], [7.836, 0.572, 10.343], [9.296, 1.217, 6.354], [10.206, 3.3, 12.519], [3.28, 3.64, 9.552], [4.357, 10.012, 9.113], [9.771, 6.56, 8.338], [10.151, 7.585, 10.986], [6.4, 3.652, 8.305], [5.002, 7.804, 6.262], [8.697, 2.614, 5.778], [10.009, 5.118, 10.409], [8.28, 0.032, 5.805], [0.131, 1.048, 11.811], [8.515, 1.748, 12.581], [2.049, 4.715, 11.905], [8.522, 10.395, 9.032], [7.42, 0.677, 11.96], [1.586, 7.719, 12.77], [6.719, 10.214, 6.209], [3.318, 1.574, 5.95], [5.481, 2.404, 7.734], [0.968, 0.669, 15.952], [0.095, 9.833, 16.186], [8.514, 4.124, 6.336], [2.109, 0.396, 10.189], [6.064, 8.851, 5.584], [5.84, 4.357, 11.273], [7.833, 6.473, 10.02], [1.253, 4.799, 8.046], [7.824, 8.354, 13.479], [6.322, 2.499, 21.704], [5.062, 2.068, 13.873], [7.786, 2.497, 23.097], [5.28, 7.806, 17.453], [9.938, 4.293, 19.807], [1.068, 6.0, 21.708], [1.069, 9.504, 21.704], [1.071, 2.502, 21.714], [9.044, 9.512, 21.507], [3.833, 7.753, 23.463], [8.267, 0.722, 18.475], [7.339, 5.463, 18.647], [2.58, 6.767, 18.426], [6.639, 4.245, 23.526], [3.796, 9.514, 21.508], [2.274, 1.566, 17.197], [7.767, 3.201, 17.967], [3.831, 4.251, 23.474], [5.209, 7.748, 21.998], [7.791, 5.996, 23.096], [0.805, 8.506, 15.583], [1.394, 7.752, 23.516], [9.047, 2.5, 21.515], [5.203, 0.75, 21.996], [4.498, 9.516, 15.944], [5.311, 0.666, 19.735], [6.653, 2.077, 15.011], [10.453, 0.752, 21.999], [0.091, 2.497, 17.639], [9.412, 9.573, 19.362], [5.934, 9.273, 18.882], [6.644, 7.747, 23.522], [4.361, 6.166, 18.834], [7.715, 1.033, 16.525], [7.791, 9.501, 23.093], [4.279, 2.37, 19.381], [10.323, 0.814, 19.922], [6.124, 10.255, 16.96], [2.541, 6.0, 23.093], [6.318, 9.499, 21.708], [2.54, 2.501, 23.102], [9.078, 4.251, 23.47], [3.237, 10.272, 17.189], [1.387, 0.749, 23.526], [4.518, 5.102, 16.908], [4.087, 3.535, 15.01], [5.121, 7.731, 19.892], [7.336, 4.983, 16.342], [9.078, 0.749, 23.472], [10.194, 7.75, 19.9], [4.769, 4.307, 19.721], [9.112, 6.08, 19.379], [6.636, 0.75, 23.522], [2.007, 10.056, 12.668], [3.829, 0.752, 23.47], [1.39, 4.253, 23.528], [10.456, 7.752, 21.994], [9.3, 2.423, 19.264], [5.98, 6.584, 15.818], [10.455, 4.249, 22.002], [10.065, 6.247, 17.658], [9.046, 6.002, 21.51], [9.083, 7.753, 23.464], [3.798, 5.997, 21.51], [2.54, 9.504, 23.092], [3.796, 2.504, 21.516], [5.203, 4.246, 22.002], [2.449, 1.802, 19.103], [6.32, 5.995, 21.711], [1.101, 7.296, 17.192], [7.721, 8.558, 19.047], [0.205, 4.032, 15.779], [1.44, 4.554, 16.097], [9.805, 2.013, 12.266], [9.016, 10.177, 15.913], [2.366, 3.703, 16.647], [3.971, 3.802, 16.45], [4.26, 2.612, 17.301], [5.64, 5.582, 14.223], [9.094, 2.41, 15.743], [4.225, 7.696, 15.083], [7.461, 4.518, 17.64], [7.141, 8.004, 14.902], [0.18, 9.28, 17.785], [6.937, 4.058, 12.379], [10.447, 5.68, 12.828], [1.748, 5.836, 15.782], [8.14, 4.052, 14.2], [3.456, 5.82, 13.887], [2.209, 8.8, 12.181], [4.352, 0.419, 14.571], [10.144, 2.925, 16.404]]}, "structure_after_r2SCAN": {"cell_angstrom": [10.5, 10.5, 29.0], "elements": "O O O O Si O Si O O O O O Si O O Si Si Si O Si Si O O O Si O Si O O Si O O O Si O O O O O Si Si O O Si O O O O O Si Si O O O O O O Si Si O Si O O O Si Si O O Si O O Si O Hf Hf O O O O O O O O O O O O Hf O O Hf Hf O O O Hf Hf O O Hf O Hf Hf O Hf Hf Hf Hf O O Hf O Hf O O O O O O O O O O Hf O O O O Hf Hf Hf Hf O O O O Hf O Hf O O Hf O O B B O O B O O O O B O O O O O La La B O B", "tags": "01001111001000010100011011110001001000001110110010001011111100011010110121211222221112211222122211121112112111222212111121112122211212222221211111111111111111111111", "positions_angstrom": [[7.958, 3.794, 7.832], [6.173, 8.552, 10.21], [5.118, 6.359, 5.532], [9.864, 5.05, 6.281], [2.921, 9.623, 9.745], [1.117, 3.232, 10.276], [2.789, 3.569, 11.102], [7.648, 10.051, 12.684], [9.252, 0.925, 7.984], [0.346, 1.408, 5.851], [4.304, 3.94, 11.799], [6.62, 9.999, 7.846], [1.799, 3.466, 8.795], [5.679, 4.941, 7.621], [5.818, 0.955, 5.673], [10.533, 7.426, 12.499], [1.825, 1.175, 6.528], [6.727, 7.19, 10.899], [1.164, 7.209, 6.739], [4.845, 2.131, 6.224], [5.746, 4.946, 5.988], [6.28, 3.731, 9.891], [5.906, 1.407, 11.994], [1.703, 10.051, 6.534], [1.714, 0.925, 11.667], [7.377, 7.52, 12.316], [0.338, 4.657, 11.693], [5.537, 6.079, 11.052], [5.318, 7.782, 7.862], [0.31, 5.913, 7.313], [3.46, 8.271, 6.187], [2.661, 2.185, 12.022], [8.858, 8.914, 9.013], [5.643, 9.071, 8.795], [3.064, 8.689, 11.079], [2.117, 8.838, 8.612], [7.311, 4.863, 5.524], [4.976, 3.59, 5.472], [1.847, 2.175, 7.816], [2.095, 8.552, 7.014], [9.441, 6.608, 9.894], [9.562, 8.319, 13.401], [7.744, 0.645, 10.178], [9.296, 1.217, 6.354], [10.217, 3.405, 12.53], [3.271, 3.714, 9.506], [4.357, 10.012, 9.113], [9.771, 6.56, 8.338], [10.199, 7.637, 10.917], [6.4, 3.652, 8.305], [5.002, 7.804, 6.262], [8.697, 2.614, 5.778], [9.986, 5.147, 10.423], [8.28, 0.032, 5.805], [0.12, 1.149, 11.798], [8.464, 1.96, 12.299], [1.982, 4.837, 11.853], [8.494, 10.387, 8.982], [7.372, 0.857, 11.776], [1.624, 7.792, 12.697], [6.719, 10.214, 6.209], [3.318, 1.574, 5.95], [5.481, 2.404, 7.734], [1.13, 1.227, 15.584], [0.336, 10.339, 15.749], [8.514, 4.124, 6.336], [2.081, 0.431, 10.16], [6.064, 8.851, 5.584], [5.763, 4.456, 11.229], [7.837, 6.484, 9.996], [1.253, 4.799, 8.046], [7.958, 8.629, 13.369], [6.505, 3.103, 21.311], [5.191, 2.499, 13.596], [7.97, 3.101, 22.704], [5.265, 8.331, 17.144], [10.197, 4.897, 19.436], [1.252, 6.603, 21.314], [1.252, 10.108, 21.311], [1.255, 3.106, 21.32], [9.228, 10.116, 21.113], [4.016, 8.357, 23.07], [8.515, 1.335, 17.918], [7.397, 6.314, 18.306], [2.639, 7.292, 18.109], [6.822, 4.849, 23.133], [3.979, 10.118, 21.114], [2.424, 2.096, 16.889], [7.927, 3.999, 17.996], [4.014, 4.855, 23.08], [5.392, 8.352, 21.604], [7.974, 6.6, 22.702], [1.166, 9.056, 15.221], [1.577, 8.356, 23.123], [9.23, 3.104, 21.121], [5.386, 1.354, 21.603], [4.511, 9.962, 15.652], [5.5, 1.282, 19.353], [6.8, 2.436, 14.712], [10.636, 1.356, 21.606], [0.313, 3.041, 17.321], [9.54, 10.168, 18.954], [5.968, 9.89, 18.527], [6.827, 8.351, 23.129], [4.43, 6.758, 18.582], [7.9, 1.265, 16.024], [7.975, 10.105, 22.7], [4.448, 2.967, 19.026], [10.451, 1.376, 19.538], [6.222, 10.682, 16.565], [2.724, 6.603, 22.7], [6.502, 10.103, 21.314], [2.723, 3.105, 22.708], [9.262, 4.855, 23.077], [3.352, 10.774, 16.971], [1.57, 1.353, 23.132], [4.574, 5.636, 16.569], [4.268, 4.025, 14.696], [5.241, 8.322, 19.54], [7.41, 5.447, 16.143], [9.261, 1.353, 23.078], [10.322, 8.328, 19.475], [4.952, 4.899, 19.353], [9.286, 6.645, 19.002], [6.819, 1.354, 23.129], [1.997, 10.146, 12.632], [4.012, 1.356, 23.076], [1.574, 4.857, 23.135], [10.639, 8.356, 21.601], [9.478, 3.042, 18.911], [6.063, 7.042, 15.666], [10.638, 4.853, 21.609], [10.136, 6.785, 17.225], [9.229, 6.606, 21.117], [9.266, 8.357, 23.07], [3.982, 6.601, 21.117], [2.723, 10.108, 22.698], [3.979, 3.108, 21.122], [5.386, 4.85, 21.608], [2.622, 2.382, 18.779], [6.503, 6.599, 21.318], [1.216, 7.803, 16.828], [7.785, 9.294, 18.678], [0.292, 4.488, 15.421], [1.521, 5.045, 15.727], [9.787, 2.143, 12.181], [9.276, 10.565, 15.291], [2.482, 4.208, 16.235], [4.079, 4.316, 16.114], [4.385, 3.155, 16.965], [5.889, 6.045, 14.028], [9.139, 2.899, 15.597], [4.36, 8.14, 14.72], [7.555, 5.202, 17.492], [7.311, 8.397, 14.811], [0.26, 9.792, 17.339], [6.678, 4.019, 12.448], [10.351, 5.842, 12.828], [1.811, 6.331, 15.414], [8.136, 4.512, 14.108], [3.69, 6.197, 13.637], [2.236, 8.903, 12.161], [4.366, 0.919, 14.36], [10.274, 3.409, 16.119]]}, "run_times": ["melt and quench of 2 cells with the learned potential PET-MAD, 64 runs (164 atoms): 2,804 to 8,060 s each on 4 vCPUs (AMD EPYC, Intel Xeon).", "r²SCAN relaxation, 128 runs (164 atoms): 140 to 1,223 s each on 16 vCPUs (AMD EPYC, Intel Xeon).", "HSE06 single point, 4 runs (164 atoms): 433 to 554 s each on 16 vCPUs (AMD EPYC)."]}